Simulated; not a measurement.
{"property": "hyperfine couplings of a paramagnetic defect, as ESR and ENDOR would see them", "host": "4H-SiC", "formula": "SiC", "defect": "Be on a site of C", "symbol": "Be_C", "charge": -1, "spin_S": "1/2", "lies_on": "the quasi-cubic site of C", "method": "Every coupling is calculated by DFT, and not measured, in the plane-wave PAW program VASP 6.6.1 (a patched build), with the tensors as in Szász, Hornos, Marsman and Gali (Phys. Rev. B 88, 075202). Each is under its method's name: the screened hybrid HSE06; DD-PBE0, an unscreened hybrid with a share of 1/ε∞ = 0.151 of exact exchange (with ε∞ from r²SCAN in our DFT code); the meta-GGA r²SCAN; or the GGA PBEsol. With less exact exchange a trapped carrier tends to spread further. The cell has 160 sites, on r²SCAN's lattice from our DFT code, with the Γ point alone, a cutoff of 400 eV and the PAW files Be_sv, C and Si_GW. The starting structure and the spin came from an earlier search over sites, shapes and spins, in r²SCAN and HSE06 in our DFT code. HSE06 relaxed it at that spin, aiming at forces under 0.05 eV/Å. Each method was then made self-consistent at that one structure and spin, from HSE06's orbitals. To show the one k-point's error, which is probably smaller in the hybrids, PBEsol was also run on a 2×2×2 Monkhorst–Pack mesh. The contact term includes VASP's perturbative term for the core's polarisation at C, which VASP finds with a GGA's potential in every method. It leaves out the frozen core's polarisation at Si. The calculation is scalar-relativistic, with no spin–orbit coupling, and so has no g shift and no orbital term. It has no vibrations either. Nuclear spins, moments and abundances are from EasySpin's table, after Stone (IAEA INDC(NDS)-0658 and 0650).", "lab_check": "For nuclei other than transition-metal guests' own, the method passed its check against 73 measured couplings of 45 centres: HSE06's median error in a coupling's size was 7%, with 65 within 30%. DD-PBE0's was 7%, r²SCAN's 10% and PBEsol's 19%. HSE06's median error in 16 measured quadrupole couplings' sizes was 8%, and 58 of 71 centres had the point group of their source's model. Signs weren't checked, and many of the measured values were read from abstracts or from others' tables. Another 8 measured centres have no finished calculation.", "known_error": "In tests in HSE06 on a few centres, the largest coupling of the atom with the most spin changed by up to 7% in a cell twice as large (5 centres, in SiC, AlN, Si₃N₄ and HfO₂), by up to 3% with a higher cutoff and finer grids (9 centres), and by under 1% when relaxed further (10). In the first two of those tests, weaker couplings changed by up to 11% and 6%. All of those were at the Γ point. For five more centres in smaller cells of InGaZnO₄, In₂O₃ and ZnO, three of them at a mean-value point, the higher cutoff and finer grids changed none by over 4%. In narrower gaps the spin reaches further, and the errors are larger: for Se⁺ in Si, in PBEsol, 512 sites on a mesh changed the nearest Si's coupling by about 20%, and a weaker one by over a factor of two. Each PAW file was tested on a few small radicals or free ions, against all-electron X2C in PySCF in the same functional, with the coupling's operator by our own code. Each isotope below has VASP's error in a for the worst test with s-like spin, and for the worst with pure p or d spin, whose a comes from polarisation alone, where there was such a test. Those errors are percentages of the all-electron HSE06 value, and a positive one lies on the side away from zero. With p or d spin, much of r²SCAN's and PBEsol's difference from HSE06 in a is this error in the core's treatment, so b and the atoms' spins compare the functionals more fairly. The field gradients weren't tested in that way. Quadrupole couplings of B, Zn, Ga, Ge and In may be somewhat off. Searching 47 defects again, with three times the random moves, found a state that was over 0.1 eV lower at 5 of their 154 stable charges (3%), all in oxides.", "definitions": "Couplings are for H = S·A·I, with the state's whole spin S, and include the sign of the isotope's magnetic moment. The isotropic part a is the contact term. The axial part b is half of the dipolar principal value of largest size, so an axial tensor has a + 2b along its axis and a − b across it. At g = 2, 28.0 MHz splits a line by 1 mT. Vzz is the electric field gradient's principal value of largest size, and η is |Vxx − Vyy|/|Vzz|. In the methods other than HSE06, b and Vzz are from the principal values whose axes lie nearest to HSE06's. An atom's spin is the net spin, in electrons, of all the space that is nearer to it than to any other atom, so a vacancy's is shared among its neighbours. The parts by angular momentum are those within its PAW sphere, which misses much of a diffuse orbital and can take in some of a neighbour's. Places are in Å from the defect's middle. They and the axes are in the Cartesian frame of the primitive cell below. A small v is a vacancy.", "notes": ["The quadrupole coupling of Be may be somewhat too large, through its PAW file.", "In r²SCAN the a of Be is a little rough. "], "structure_in_HSE06": {"in_words": "One Be lies on a 4-fold site of C, with 4 Si at 1.97 to 2.02 Å.", "atoms_as_element_x_y_z_spin": ["Be 0.00 0.00 0.00 0.31", "Si -1.60 -0.91 0.70 0.01", "Si 0.05 0.02 -1.98 0.01", "Si 1.69 -0.84 0.72 0.16", "Si 0.10 1.88 0.73 0.16"]}, "spin_on_all_atoms_by_element": {"HSE06": {"Be": 0.32, "C": 0.31, "Si": 0.38}, "DD-PBE0": {"Be": 0.31, "C": 0.32, "Si": 0.38}, "r²SCAN": {"Be": 0.31, "C": 0.32, "Si": 0.37}, "PBEsol": {"Be": 0.29, "C": 0.34, "Si": 0.37}, "PBEsol on the mesh": {"Be": 0.29, "C": 0.33, "Si": 0.39}}, "isotopes": {"⁹Be": {"I": "3/2", "γ/2π_MHz/T": -5.983, "Q_barn": 0.0529, "natural_abundance_percent": 100.0, "tests_on_radicals": {"with s-like spin": {"all_electron_a_in_HSE06_MHz": -180, "VASP's_error_percent": {"HSE06": 0, "r²SCAN": -8, "PBEsol": 1}}, "VASP's_error_in_b_in_HSE06_percent": -4}}, "²⁹Si": {"I": "1/2", "γ/2π_MHz/T": -8.465, "natural_abundance_percent": 4.6832, "tests_on_radicals": {"with s-like spin": {"all_electron_a_in_HSE06_MHz": -416, "VASP's_error_percent": {"HSE06": 1, "r²SCAN": -5, "PBEsol": 2}}, "with pure p spin": {"all_electron_a_in_HSE06_MHz": -145, "VASP's_error_percent": {"HSE06": 3, "r²SCAN": -15, "PBEsol": 8}}, "VASP's_error_in_b_in_HSE06_percent": -1}}, "¹³C": {"I": "1/2", "γ/2π_MHz/T": 10.708, "natural_abundance_percent": 1.07, "tests_on_radicals": {"with s-like spin": {"all_electron_a_in_HSE06_MHz": 288, "VASP's_error_percent": {"HSE06": 1, "r²SCAN": 9, "PBEsol": 5}}, "with pure p spin": {"all_electron_a_in_HSE06_MHz": 83.2, "VASP's_error_percent": {"HSE06": 5, "r²SCAN": 40, "PBEsol": 19}}, "VASP's_error_in_b_in_HSE06_percent": 3}}}, "about_the_shells": "No symmetry was imposed on the runs. The approximate point group has those of the crystal's operations that keep the nearby atoms within 0.07 Å (0.2 Å in a flexible network, if its bonds match), and the main spins and their couplings within 15%, in HSE06 or on a mesh if one was run. Spins and tensors are averaged over it, since the supercell and its k-point often have less symmetry than the defect. Where they split like nuclei by more than that, the group found is too low. A shell is the nuclei of one element that lie about as far from the defect's middle and whose principal values match within about 5% of the largest, by symmetry or by chance. Its values are their mean, and its place, neighbours and axis are those of one of them. Only the defect's own atoms, those with the most spin and the most strongly coupled are given, and none that lies nearly as close to the defect's image in the next cell. The values are for one frozen structure, whose spin can be gathered on fewer atoms than ESR finds. A real centre that hops or tunnels between like distortions shows their average, and one on another of the host's sites may differ.", "approximate_point_group": "Cs", "shells": [{"nucleus": "⁹Be", "count": 1, "role": "the defect's own and the one with the most spin in HSE06", "place_Å": "0.00 0.00 0.00", "neighbours": "4 Si at 1.97 to 2.02 Å", "spin_on_each_atom": {"HSE06": 0.315, "DD-PBE0": 0.307, "r²SCAN": 0.312, "PBEsol": 0.287, "PBEsol on the mesh": 0.288}, "spin_in_its_sphere_in_HSE06": {"s": 0.007, "p": 0.163}, "isotropic_a_MHz": {"HSE06": -5.95, "DD-PBE0": -5.93, "r²SCAN": -9.05, "PBEsol": -4.22, "PBEsol on the mesh": -4.7}, "axial_b_MHz": {"HSE06": -5.57, "DD-PBE0": -5.41, "r²SCAN": -5.58, "PBEsol": -4.92, "PBEsol on the mesh": -4.87}, "principal_values_in_HSE06_MHz": [-17.1, -0.72, -0.04], "axis_of_b_in_HSE06": "-0.50 0.87 0.00", "quadrupole_coupling_eQVzz/h_MHz": {"HSE06": 1.35, "DD-PBE0": 1.3, "r²SCAN": 1.25, "PBEsol": 1.18, "PBEsol on the mesh": 1.26}, "η_in_HSE06": 0.15}, {"nucleus": "²⁹Si", "count": 2, "place_Å": "0.10 1.88 0.73", "from_the_nearest_atom_with_the_most_spin_Å": 2.02, "neighbours": "3 C at 1.88 to 1.92 Å and 1 Be at 2.02 Å", "spin_on_each_atom": {"HSE06": 0.159, "DD-PBE0": 0.154, "r²SCAN": 0.155, "PBEsol": 0.142, "PBEsol on the mesh": 0.143}, "spin_in_its_sphere_in_HSE06": {"s": 0.019, "p": 0.084, "d": 0.01}, "isotropic_a_MHz": {"HSE06": -158, "DD-PBE0": -146, "r²SCAN": -157, "PBEsol": -127, "PBEsol on the mesh": -136}, "axial_b_MHz": {"HSE06": -29.6, "DD-PBE0": -28.4, "r²SCAN": -28.5, "PBEsol": -25.5, "PBEsol on the mesh": -25.2}, "principal_values_in_HSE06_MHz": [-217, -130, -127], "axis_of_b_in_HSE06": "0.03 0.94 0.35"}, {"nucleus": "¹³C", "count": 2, "place_Å": "-1.49 2.69 0.03", "from_the_nearest_atom_with_the_most_spin_Å": 3.08, "neighbours": "4 Si at 1.88 to 1.92 Å", "spin_on_each_atom": {"HSE06": 0.08, "DD-PBE0": 0.08, "r²SCAN": 0.081, "PBEsol": 0.081, "PBEsol on the mesh": 0.069}, "spin_in_its_sphere_in_HSE06": {"s": 0.005, "p": 0.045}, "isotropic_a_MHz": {"r²SCAN": 34.6, "PBEsol": 20.5, "PBEsol on the mesh": 28.3}, "core's_part_of_a_in_HSE06_MHz": -9.0, "axial_b_MHz": {"HSE06": 8.46, "DD-PBE0": 8.53, "r²SCAN": 8.78, "PBEsol": 8.49, "PBEsol on the mesh": 6.55}, "principal_values_in_HSE06_MHz": [44.6, 19.3, 19.1], "axis_of_b_in_HSE06": "-0.57 0.82 -0.05"}, {"nucleus": "²⁹Si", "count": 2, "place_Å": "-1.60 -0.91 0.70", "from_the_nearest_atom_with_the_most_spin_Å": 1.97, "neighbours": "3 C at 1.90 to 1.91 Å and 1 Be at 1.97 Å", "spin_on_each_atom": {"HSE06": 0.005, "DD-PBE0": 0.006, "r²SCAN": 0.003, "PBEsol": 0.009, "PBEsol on the mesh": 0.009}, "spin_in_its_sphere_in_HSE06": {"s": -0.003, "p": -0.006, "d": 0.005}, "isotropic_a_MHz": {"HSE06": 25.6, "DD-PBE0": 24.0, "r²SCAN": 27.5, "PBEsol": 19.4, "PBEsol on the mesh": 19.2}, "axial_b_MHz": {"HSE06": 0.75, "DD-PBE0": 0.68, "r²SCAN": 0.94, "PBEsol": 0.45, "PBEsol on the mesh": 0.41}, "principal_values_in_HSE06_MHz": [27.1, 24.9, 24.8], "axis_of_b_in_HSE06": "0.78 0.45 -0.43"}, {"nucleus": "²⁹Si", "count": 2, "place_Å": "1.60 4.49 0.66", "from_the_nearest_atom_with_the_most_spin_Å": 4.81, "neighbours": "4 C at 1.86 to 1.90 Å", "spin_on_each_atom": {"HSE06": 0.005, "DD-PBE0": 0.006, "r²SCAN": 0.005, "PBEsol": 0.006, "PBEsol on the mesh": 0.006}, "spin_in_its_sphere_in_HSE06": {"s": 0.001, "p": 0.003, "d": 0.001}, "isotropic_a_MHz": {"HSE06": -7.57, "DD-PBE0": -7.87, "r²SCAN": -7.92, "PBEsol": -8.52, "PBEsol on the mesh": -9.18}, "axial_b_MHz": {"HSE06": -1.01, "DD-PBE0": -1.04, "r²SCAN": -1.04, "PBEsol": -1.09, "PBEsol on the mesh": -1.12}, "principal_values_in_HSE06_MHz": [-9.58, -6.61, -6.52], "axis_of_b_in_HSE06": "-0.21 0.91 0.35"}, {"nucleus": "²⁹Si", "count": 2, "caution": "Some of these results are doubtful; see the notes after them.", "place_Å": "-1.49 4.47 0.66", "from_the_nearest_atom_with_the_most_spin_Å": 4.76, "neighbours": "4 C at 1.88 to 1.90 Å", "spin_on_each_atom": {"HSE06": 0.013, "DD-PBE0": 0.013, "r²SCAN": 0.013, "PBEsol": 0.015, "PBEsol on the mesh": 0.02}, "spin_in_its_sphere_in_HSE06": {"p": 0.006, "d": 0.004}, "isotropic_a_MHz": {"HSE06": -3.22, "DD-PBE0": -3.53, "r²SCAN": -5.95, "PBEsol": -4.34, "PBEsol on the mesh": -23.1}, "axial_b_MHz": {"HSE06": -2.71, "DD-PBE0": -2.76, "r²SCAN": -2.72, "PBEsol": -2.82, "PBEsol on the mesh": -2.3}, "principal_values_in_HSE06_MHz": [-8.64, -0.74, -0.27], "axis_of_b_in_HSE06": "-0.08 0.97 0.24", "notes_on_the_results": {"caution": ["Between the one k-point and the mesh, PBEsol differs by over a third in this shell's largest hyperfine coupling, so every method is rough there."]}}, {"nucleus": "²⁹Si", "count": 1, "place_Å": "0.04 0.02 3.15", "from_the_nearest_atom_with_the_most_spin_Å": 3.15, "neighbours": "4 C at 1.89 to 1.91 Å", "spin_on_each_atom": {"HSE06": 0.004, "DD-PBE0": 0.004, "r²SCAN": 0.004, "PBEsol": 0.005, "PBEsol on the mesh": 0.005}, "spin_in_its_sphere_in_HSE06": {"p": 0.004}, "isotropic_a_MHz": {"HSE06": 5.12, "DD-PBE0": 4.54, "r²SCAN": 3.33, "PBEsol": 3.21, "PBEsol on the mesh": 3.38}, "axial_b_MHz": {"HSE06": -1.56, "DD-PBE0": -1.62, "r²SCAN": -1.53, "PBEsol": -1.77, "PBEsol on the mesh": -1.72}, "principal_values_in_HSE06_MHz": [7.27, 6.08, 2.0], "axis_of_b_in_HSE06": "-0.50 0.87 0.00"}, {"nucleus": "¹³C", "count": 2, "place_Å": "1.63 2.74 0.03", "from_the_nearest_atom_with_the_most_spin_Å": 3.19, "neighbours": "4 Si at 1.86 to 1.90 Å", "spin_on_each_atom": {"HSE06": 0.013, "DD-PBE0": 0.014, "r²SCAN": 0.014, "PBEsol": 0.016, "PBEsol on the mesh": 0.018}, "spin_in_its_sphere_in_HSE06": {"s": 0.001, "p": 0.007}, "isotropic_a_MHz": {"HSE06": 3.2, "DD-PBE0": 3.09, "r²SCAN": 4.28, "PBEsol": 2.9, "PBEsol on the mesh": 4.04}, "core's_part_of_a_in_HSE06_MHz": -1.47, "axial_b_MHz": {"HSE06": 1.8, "DD-PBE0": 1.83, "r²SCAN": 1.88, "PBEsol": 1.89, "PBEsol on the mesh": 2.07}, "principal_values_in_HSE06_MHz": [6.8, 1.59, 1.22], "axis_of_b_in_HSE06": "0.26 0.96 0.13"}], "agreement_between_methods": {"about": "Each is against HSE06. The overlap is 1 − Σ|s − s′|/Σ(|s| + |s′|) over all atoms, and is 1 where their spins are the same. The counts and the mean are over the shells above that have a principal value of 5 MHz or more in HSE06, and the mean is of the changes' sizes, in the principal value whose axis lies nearest to that of HSE06's largest.", "DD-PBE0": {"overlap_of_the_atoms'_spins": 0.98, "shells_with_the_same_sign_of_a": "8 of 8", "same_strongest_shell": true, "mean_change_in_the_largest_principal_value_percent": 5}, "r²SCAN": {"overlap_of_the_atoms'_spins": 0.98, "shells_with_the_same_sign_of_a": "8 of 8", "same_strongest_shell": true, "mean_change_in_the_largest_principal_value_percent": 16}, "PBEsol": {"overlap_of_the_atoms'_spins": 0.94, "shells_with_the_same_sign_of_a": "8 of 8", "same_strongest_shell": true, "mean_change_in_the_largest_principal_value_percent": 16}}, "host_crystal": {"space_group": "P6_3mc", "primitive_cell_Å": ["3.0779 0.0000 0.0000", "-1.5390 2.6655 0.0000", "0.0000 0.0000 10.0772"], "supercell_matrix": [[0, 4, 0], [2, -1, -1], [-5, -2, 0]], "nearest_image_Å": 12.3}, "run_times": ["a rough start in PBEsol or PBEsol+U, an HSE06 relaxation, and the couplings in HSE06 and then in the three other methods, and in PBEsol on a mesh, in VASP (160 atoms): 4,861 s on 16 vCPUs (AMD EPYC)."]}